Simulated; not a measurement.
{"formula": "HgCdTe2", "space_group": "P-4m2", "property": "surface energy and band edges", "of": {"face": "(1 1 2)", "termination": "HgCdTe2, with HgCdTe2 at 2.30 Å beneath it as cut"}, "method": {"name": "r²SCAN+rVV10 on a slab, with HSE06 for the band edges that are marked so", "program": "dft", "known_error": "In our tests on ten faces, ionisation energies were on average 0.4 eV off in HSE06 and 0.8 in r²SCAN, and up to 1.1 and 1.7 too low (MgO), and seven faces' affinities 0.3 and 0.4 eV off on average, and up to 0.9 and 1.2; the surface energy is untested."}, "notes": ["The cut breaks 3.3 Cd–Te (2.82 Å) and 3.3 Hg–Te (2.83 Å) bonds per nm², for the two new faces together.", "The slab is bare and stoichiometric. A learned potential (PET-OMat) chose its cut and starting positions, from which r²SCAN+rVV10 relaxed it, with its middle held. A reconstruction may have been missed.", "The remaining notes are on the crystal's structure and ground state.", "The ground state's two gaps alone don't show whether spin–orbit coupling has inverted the bands.", "With spin–orbit coupling a gap in r²SCAN+rVV10 is usually too narrow, unless the bands are inverted, so it needn't be nearer the real one than the gap without."], "caution": "Some of these results are doubtful; see the notes after them.", "values": {"surface_energy_J_per_m2": 0.31, "ionisation_energy_eV": 5.23, "electron_affinity_eV": 4.92, "ionisation_energy_hse06_eV": 5.45, "electron_affinity_hse06_eV": 4.73, "gap_at_face_eV": 0.3, "tensile_surface_stress_averaged_over_directions_N_per_m": 0.4, "outer_atoms_move_out_from_slab_middle_A": {"Te": 0.24, "Cd": -0.63, "Hg": -0.62}}, "structure": {"cell": {"a": 4.615, "c": 6.511}, "sites": [["Hg", "1a", 0, 0, 0], ["Cd", "1c", 0.5, 0.5, 0.5], ["Te", "2g", 0, 0.5, 0.2511]], "relaxed_in": "r²SCAN+rVV10", "starting_structure": "an ordered model of a disordered alloy, made by putting other elements into a structure from the Materials Project or the Crystallography Open Database and relaxing it with the learned potential PET-OMat", "slab": {"atoms": 40, "thickness_A": 23.0, "surface_cell": {"a": 6.53, "b": 9.22, "gamma": 90.0}}}, "ground_state": {"method": "r²SCAN+rVV10", "program": "dft", "energy_above_hull_meV_per_atom": 5, "magnetic_order": "none"}, "notes_on_the_results": {"notes": ["The values leave out spin–orbit coupling, which takes the crystal's gap from 0.30 to 0.06 eV, and can move both band edges. If it inverts the bands, the real face may have states that cross the gap.", "The remaining notes are on the crystal's structure and ground state.", "In r²SCAN+rVV10, a gap as narrow as this crystal's is often half the real one, or less."]}, "run_times": {"this_property": ["The learned potential PET-OMat, first guess at the structure, which DFT may not use (4 atoms): 7 s on 4 vCPUs (AMD EPYC).", "The learned potential PET-OMat, screening and relaxations of candidate slabs, 3 runs (at most 128 atoms): from 26 s (1 face) to 2.2 min (12 faces) on 16 vCPUs, summing to 3.1 min.", "r²SCAN+rVV10 relaxation in a fixed cell (16 atoms, 16 k-points, cell with vacuum, 7 steps): 70 s on 4 vCPUs (Intel Xeon 6975P-C).", "r²SCAN+rVV10 relaxation in a fixed cell, 7 runs (cell with vacuum): from 17 s (12 atoms, 20 k-points, 4 steps) to 93 s (40 atoms, 10 k-points, 6 steps) on 16 vCPUs (AMD EPYC), summing to 5.8 min.", "r²SCAN+rVV10 single point, 9 runs: from 12 s (16 atoms, 9 k-points, cell with vacuum) to 58 s (24 atoms, 8 k-points, cell with vacuum) on 4 vCPUs, summing to 3.3 min.", "r²SCAN+rVV10 single point, 8 runs (cell with vacuum): from 16 s (28 atoms, 6 k-points) to 73 s (40 atoms, 21 k-points) on 16 vCPUs, summing to 4.8 min.", "r²SCAN+rVV10 single point with band energies, 4 runs (cell with vacuum): from 24 s (24 atoms, 25 k-points, bands at 10 k-points) to 2.3 min (40 atoms, 21 k-points, bands at 18 k-points) on 16 vCPUs (AMD EPYC), summing to 5.4 min.", "r²SCAN+rVV10 single point with band energies, 2 runs (4 atoms, bands at 1 k-point): 7 s (108 k-points) and 8 s (245 k-points) on 4 vCPUs (AMD EPYC).", "HSE06 single point (4 atoms, 108 k-points): 9 s on 16 vCPUs (Intel Xeon Platinum 8488C).", "HSE06 single point, 4 runs (cell with vacuum): from 3.3 min (12 atoms, 12 k-points) to 78 min (28 atoms, 6 k-points) on 16 vCPUs, summing to 1.7 h.", "Together these used 33 vCPU-hours.", "These runs were for 4 cuts of its faces together."]}}